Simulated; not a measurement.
{"formula": "NbFeAl", "space_group": "Imma", "property": "orbital make-up of the electronic states", "method": {"name": "r²SCAN, with Löwdin's projections of the states", "program": "our DFT code", "known_error": "In our tests on 61 crystals, our DFT code and VASP agreed within 0.05 eV on a centre and 1 point on a share nine times in ten, but another choice of orbitals often changes a share by 10 to 60% of itself, and typically moves a centre by 0.1 eV, or by 0.3 for an early metal's d and 0.7 for a metal's p."}, "notes": ["Our DFT code projects the states on free atoms' orbitals, made orthogonal by Löwdin's method, and our own script averages over energy, so counts and shares are approximate.", "A shell's centre is the mean energy of the middle 80% of its filled states, over all its element's atoms, and its marks are the means around their 10% and 90% points. Its count includes its share of the bonds, so a formally empty shell has one too.", "Energies are from the Fermi level, and states are counted down to −12 eV, or −17 for Nb 4d and Al 3p. A shell may have gaps between its marks, so its centre is a mean and needn't be a level. Weight in a distant band can pull a mark far out, and the centre too.", "Densities of states are of both spins, and are converged to about 5%, except beside narrow peaks and in dips. Those at the Fermi level are averaged over about 0.1 eV, so beside a steep edge they take in its tail.", "The rest of the states lies in shells that aren't named, such as most elements' outer s, or in no orbital, as between the atoms. Most metals' empty p shells aren't projected on, so their neighbours' counts and shares take in part of that weight.", "The remaining notes are on the crystal's structure and ground state.", "r²SCAN can give a metal moments that are too large, or that the real one lacks, and can choose the wrong order."], "caution": "The crystal's structure or ground state is in some doubt; see the notes after the results.", "structure": {"cell": {"a": 4.893, "b": 5.069, "c": 7.03}, "sites": [["Nb", "4e", 0, 0.25, 0.6277], ["Fe", "4c", 0.25, 0.25, 0.25], ["Al", "4a", 0, 0, 0]], "relaxed_in": "r²SCAN", "starting_structure": "a calculated one from the Alexandria database"}, "values": {"filled_shells": {"Nb 4d": {"electrons_per_atom": 4.3, "centre_eV": -1.87, "lower_mark_eV": -4.6, "upper_mark_eV": -0.4}, "Fe 3d": {"electrons_per_atom": 6.7, "centre_eV": -2.51, "lower_mark_eV": -4.2, "upper_mark_eV": -0.8}, "Al 3p": {"electrons_per_atom": 2.4, "centre_eV": -3.24, "lower_mark_eV": -6.5, "upper_mark_eV": -0.8}}, "states_at_the_fermi_level_per_eV_per_atom": 0.61, "mean_states_per_eV_per_atom_in_ranges_from_the_fermi_level": {"−1.5 to 0 eV": 0.99, "−0.3 to 0 eV": 0.66, "0 to 0.3 eV": 0.6, "0 to 1.5 eV": 0.66}, "shares_at_the_fermi_level_percent": {"Nb 4d": 48, "Fe 3d": 34, "Al 3p": 8, "the rest": 10}, "states_at_the_fermi_level_per_eV_per_atom_of_its_element": {"Nb 4d": 0.87, "Fe 3d": 0.63, "Al 3p": 0.15}}, "ground_state": {"method": "r²SCAN", "program": "our DFT code", "energy_above_hull_meV_per_atom": 0, "magnetic_order": "antiferromagnetic"}, "notes_on_the_results": {"notes": ["Within 1.5 eV of the Fermi level the density of states, per eV and atom and averaged over about 0.1 eV, is highest (1.27) at −1.20 eV. Within 1.5 eV of the Fermi level it is lowest (0.51) at +0.25 eV.", "The remaining notes are on the crystal's structure and ground state.", "In its magnetic order, a distortion shifts atoms by up to 0.02 Å, which is averaged out in the structure that is given."]}, "run_times": {"this_property": ["Our DFT code, r²SCAN single point with density of states (24 atoms, 140 k-points, 980-point k-mesh for the density of states, spin-polarised): 3.7 min on 16 vCPUs (AMD EPYC)."]}}